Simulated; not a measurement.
{"step": "Rh(CH2CHCH)(CO)2* → Rh(CO)2* + CH2CHCH*", "face": "RhAl(110)", "about": "Part of a network of reactions for the thermal atomic layer deposition of RhAl on itself. The slab was cut from the crystal at rev-vdW-DF2's lattice (a = 2.990 Å), and is 6.4 Å thick, with its lowest 50% of atoms held and Al and Rh outermost. In rev-vdW-DF2 it had the lowest surface energy of 8 endings of 5 low-index faces that aren't polar, each in its smallest cell, at chemical potentials midway between those of the film's equilibria with its two neighbouring solids. In rev-vdW-DF2's tests of this slab with Cl, CO and an adatom, a finer k-mesh than the energies' moved an energy of adsorption by up to 0.04 eV (2.3%), a wider cell (where the site was the same) by 0.009 eV (0.5%), and more held layers by 0.06 eV (3.7%), where the percentages are of those energies' mean size.", "method": "Plane-wave PAW DFT in our DFT code. rev-vdW-DF2 made the structures and vibrations, from starts that learned potentials proposed, and r²SCAN+rVV10, optB88-vdW and RPBE are single points on those structures. optB88-vdW is close kin to rev-vdW-DF2, so their agreement shows little, and RPBE has no dispersion, so it binds large fragments too weakly. A star marks what is adsorbed. Each fragment is alone in its cell on a clean face, where a film that grows is crowded and rough. Energies are electronic, with no zero-point energy unless they say so. The slab is Al32Rh32, with its lowest 32 atoms held, in a cell of 1.01 nm² by 25 Å, with a dipole correction. Its k-mesh is 2×2 shifted for structures and 3×3 for energies, which are extrapolated from a Gaussian smearing of 0.2 eV. Each energy had a search for lower electronic states. rev-vdW-DF2's also tested for a magnet, and the other methods have spin only where it found one. Wavenumbers are with the slab held still, so by the reduced mass the stretch of a bond to one of its atoms is too low, by up to about half where that atom is much the lighter. Reactants and products are each at their lowest found, and apart, from runs that aren't among those timed here. Atoms count as bonded within 1.22 times the sum of their covalent radii plus 0.1 Å, and hollows of different stacking aren't told apart.", "search": "The learned potential PET-MAD began 32 scans, and refined the lowest, which it also tried at 24 other places. Another learned potential climbed from 32 copies of the lowest tops. DFT tried 5 of the lowest paths, and a lower one may exist. Moves between sites and conformers are taken to be faster than the step. One calculator jumped between all these structures, which is the likely cause of any warning on its trajectory's energy.", "known_errors": ["Against 15 barriers of small molecules on Ru, Rh, Ir and NiAl, derived from measurements (three are those of functionals that match molecular beams, one of them RPBE), the mean absolute error was 0.41 eV (46% of the mean size) in rev-vdW-DF2, 0.50 (55%) in r²SCAN+rVV10, 0.35 (39%) in optB88-vdW and 0.16 (18%) in RPBE. On average rev-vdW-DF2 put the 7 from the gas 0.56 eV (77%) too low, the 5 splittings on the surface 0.29 eV (31%) too low and the 3 recombinations 0.28 eV (22%) too high. In rev-vdW-DF2, 29 differences between them of over 0.2 eV (0.87 on average) were 58% off, and 86% had the right sign. So rev-vdW-DF2 missed our pass mark (0.2 eV and 25%, with differences under 50% off and 85% right in sign). RPBE met it. Trends between faces are barely tested. No measured case had a halogen, a precursor or a large ligand, or was on Mo or a silicide.", "In all 26 whole reactions that were checked against tabulated enthalpies (of metal halides, carbonyls and RuO₄), all four methods put the way from the gaseous precursor to the film too far uphill, by a mean 1.6 to 1.9 eV a molecule (47% to 57% of the mean size). Their spread doesn't show this error, and how it's shared among the steps is unknown.", "A random 162 steps were searched again on PET-MAD alone, about three times as hard and from another seed. In rev-vdW-DF2 its top was over 0.1 eV lower (about 14% of a typical barrier) in 24, and that much higher in 11. Only 10 of the lower ones were converged saddles that lead to the products, and those were at most 0.5 eV lower.", "As a test of the program alone, VASP made r²SCAN+rVV10 single points on the same structures for 1099 steps of smaller fragments without spin. Its barriers differed from our DFT code's by a mean 0.004 eV (0.6% of their mean size), and by at most 0.03."], "outcome": "The top is a saddle that was converged on DFT's forces, with a negative curvature along its mode. DFT relaxations from its two sides gave the structures before and after it. Those could stop at 0.05 eV/Å, so either may be a shelf and no true minimum.", "top_above_the_reactants_eV": {"rev-vdW-DF2": 0.45, "r²SCAN+rVV10": 0.41, "optB88-vdW": 0.44, "RPBE": 0.64, "range": "0.23 eV, 47% of their mean size (0.04 eV without RPBE)"}, "reaction_energy_eV": {"rev-vdW-DF2": 0.2, "r²SCAN+rVV10": 0.11, "optB88-vdW": 0.2, "RPBE": 0.25, "range": "0.14 eV, 74% of their mean size (0.09 eV without RPBE)", "signs": "agree"}, "rates": {"about": "By transition-state theory, at kT/h over the highest in free energy of the top and the two sides, with no tunnelling, diffusion or count of equivalent paths. Where two fragments meet, a constant is per site, and is to be multiplied by both coverages. The adsorbate's atoms vibrate harmonically on a rigid slab, with imaginary modes and those under 50 cm⁻¹ raised to that, which understates the entropy of what is loosely bound.", "°C": [200, 300, 400], "forward": {"rev-vdW-DF2_zero_point_change_to_the_top_eV": -0.07, "rev-vdW-DF2_prefactor_over_the_top_at_300_°C_per_s": "3.3e+12", "log10_rate_constant_per_s": {"rev-vdW-DF2": [8.4, 9.2, 9.7], "r²SCAN+rVV10": [8.9, 9.5, 10.0], "optB88-vdW": [8.5, 9.2, 9.8], "RPBE": [6.4, 7.5, 8.3], "range": [2.5, 2.0, 1.7], "range_without_RPBE": [0.5, 0.3, 0.3]}}, "backward": {"rev-vdW-DF2_zero_point_change_to_the_top_eV": -0.01, "rev-vdW-DF2_prefactor_over_the_top_at_300_°C_per_s": "3.8e+12", "log10_rate_constant_per_s": {"rev-vdW-DF2": [9.9, 10.4, 10.8], "r²SCAN+rVV10": [9.4, 10.0, 10.4], "optB88-vdW": [10.1, 10.5, 10.9], "RPBE": [8.6, 9.3, 9.8], "range": [1.5, 1.2, 1.1], "range_without_RPBE": [0.7, 0.5, 0.5]}}}, "in_rev-vdW-DF2": {"apart": {"Rh(CH2CHCH)(CO)2*": "Rh to 2 Al and 2 Rh; C to 1 Rh (×4)", "Rh(CO)2*": "Rh to 2 Al and 2 Rh; C to 1 Rh (×2)", "CH2CHCH*": "C to 1 Al and 1 Rh (×2); C to 1 Al"}, "along_the_path": {"before": {"eV_against_the_top_on_the_structures_mesh": -0.02, "parting_Rh1–C4_Å": 2.47, "bonded": "Rh to 2 Al and 2 Rh; C to 1 Al and 1 Rh; C to 1 Rh (×3)"}, "top": {"eV_against_the_top_on_the_structures_mesh": 0.0, "parting_Rh1–C4_Å": 2.9, "bonded": "Rh to 2 Al and 2 Rh; C to 1 Al and 1 Rh; C to 1 Rh (×3)"}, "after": {"eV_against_the_top_on_the_structures_mesh": -0.08, "parting_Rh1–C4_Å": 3.71, "bonded": "Rh to 2 Al and 2 Rh; C to 1 Al and 1 Rh; C to 1 Rh (×3)"}}, "at_the_top": {"bonds_to_the_slab_Å": {"Rh1–Al(s)": [2.38, 2.41], "Rh1–Rh(s)": [2.76, 2.78], "C2–Rh(s)": [2.13], "C2–Al(s)": [2.53], "C6–Rh(s)": [2.2], "C9–Rh(s)": [2.04], "C11–Rh(s)": [2.05]}, "own_bonds_Å": {"C2–C4": 1.37, "C4–C6": 1.49, "Rh1–C9": 2.04, "C9–O10": 1.18, "Rh1–C11": 2.03, "C11–O12": 1.18}, "bader_charge_e": -1.7, "bader_charges_e": {"Rh1": -0.55, "C2": -0.39, "C4": -0.08, "C6": -0.22, "C9": 0.8, "O10": -1.1, "C11": 0.8, "O12": -1.09}, "work_function_eV": {"clean": 5.05, "with_it": 4.98}, "d_band_centre_of_the_bonded_atoms_when_clean_eV": -1.61, "largest_move_of_a_slab_atom_Å": 0.17, "wavenumbers_cm-1": "33 51 74 100 103 115 160 179 202 209 253 266 327 371 386 395 400 434 455 548 605 697 903 928 1029 1074 1164 1247 1385 1463 1811 1835 2893 2935 2973 3015", "structure_Å": "Rh1 0.00 0.00 1.67; C2 -2.47 -1.63 1.76; H3 -3.01 -0.93 2.42; C4 -1.51 -2.35 2.41; H5 -1.41 -2.15 3.49; C6 -0.70 -3.51 1.94; H7 0.29 -3.51 2.42; H8 -1.19 -4.44 2.29; C9 -1.48 1.36 1.97; O10 -1.88 1.87 2.95; C11 1.66 -1.11 2.01; O12 2.18 -1.46 3.01; Al(s) -0.84 -1.28 -0.14; Al(s) 0.99 1.32 -0.08; Rh(s) -1.71 1.30 -0.06; Rh(s) 1.83 -1.22 -0.02; Rh(s) -3.39 -1.22 -0.11; Rh(s) 0.01 -3.71 -0.13"}}, "doubts": ["Some of these results are doubtful; see the notes after them."], "notes_on_the_results": {"doubts": ["On a rigid slab the saddle has no imaginary mode, so its lowest one is left out of the rates."]}, "run_times": ["a search for a fragment's poses with the learned potential PET-MAD (76 atoms): 451 s on 16 vCPUs (AMD EPYC).", "a search for a step's saddles with the learned potential PET-MAD (76 atoms): 711 s on 16 vCPUs (AMD EPYC).", "rev-vdW-DF2 search for a saddle and its ends in our DFT code, with the learned potential PET-MAD choosing the steps, 2 runs (76 atoms): 482 to 688 s each on 16 vCPUs (AMD EPYC).", "rev-vdW-DF2 relaxation of a slab in our DFT code (64 atoms): 21 s on 16 vCPUs (AMD EPYC).", "rev-vdW-DF2 single point on a slab in our DFT code, with a search for lower electronic states, 3 runs (64 to 76 atoms): 12 to 825 s each on 16 vCPUs (AMD EPYC, Intel Xeon).", "r²SCAN+rVV10 single point on a slab in our DFT code, with a search for lower electronic states, 2 runs (64 to 76 atoms): 72 to 126 s each on 16 vCPUs (AMD EPYC).", "optB88-vdW single point on a slab in our DFT code, with a search for lower electronic states, 2 runs (64 to 76 atoms): 21 to 45 s each on 16 vCPUs (AMD EPYC).", "RPBE single point on a slab in our DFT code, with a search for lower electronic states, 2 runs (64 to 76 atoms): 18 to 43 s each on 16 vCPUs (AMD EPYC).", "searches for saddles and their ends with a learned potential, and not DFT (76 atoms): 29 s on one shared H100.", "rev-vdW-DF2 force constants of an adsorbate by finite differences in our DFT code, 2 runs (76 atoms): 1,161 to 1,504 s each on 16 vCPUs (Intel Xeon)."]}